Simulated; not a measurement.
{"formula": "ZnO", "space_group": "I4cm", "property": "elastic stiffness", "method": {"name": "r²SCAN, from the stresses under strains of about 1% with the atoms relaxed, at 0 K", "program": "dft", "known_error": "In our tests of r²SCAN on semiconductors and insulators without moments, the bulk modulus was typically 6% from the measured one (167 crystals), and the shear modulus 4%, mostly too high (57)."}, "notes": ["The constants are the independent ones, in Voigt's notation, with x along a and y in the plane of a and b.", "The first three moduli are a polycrystal's, as Hill's means of Reuss's and Voigt's bounds, and they give the sound speeds and the Debye temperature. The hydrostatic bulk modulus is a single crystal's, in the limit of zero pressure. The minimum conductivity is Cahill's estimate of what vibrations alone would carry in the same solid fully disordered, at high temperature, and isn't the crystal's.", "An elastically stable crystal can still have unstable vibrations.", "The remaining notes are on the crystal's structure and ground state.", "The gap of an oxide of Zn, Cd, In or tetravalent Sn in r²SCAN is often half the real one."], "caution": "Some of these results are doubtful; see the notes after them.", "structure": {"cell": {"a": 6.388, "c": 5.189}, "sites": [["Zn", "8c", 0.1506, 0.6506, 0], ["O", "8c", 0.1503, 0.6503, 0.3803]], "relaxed_in": "r²SCAN", "starting_structure": "a calculated one from the Alexandria database"}, "values": {"bulk_modulus_GPa": 132, "shear_modulus_GPa": 34.8, "young_modulus_GPa": 96.0, "poisson_ratio": 0.38, "elastically_stable": true, "elastic_constants_GPa": {"C11": 162, "C12": 136, "C13": 101, "C33": 187, "C44": 34.7, "C66": 73.1}, "density_g_per_cm3": 5.11, "hydrostatic_bulk_modulus_GPa": 132, "bulk_modulus_bounds_GPa": [132, 132], "shear_modulus_bounds_GPa": [29.5, 40.1], "universal_anisotropy_index": 1.8, "bulk_over_shear_modulus": 3.78, "young_moduli_along_x_y_z_GPa": [46.2, 46.2, 119], "linear_compressibilities_along_x_y_z_per_TPa": [2.43, 2.43, 2.73], "longitudinal_sound_speed_km_per_s": 5.91, "transverse_sound_speed_km_per_s": 2.61, "mean_sound_speed_km_per_s": 2.95, "debye_temperature_K": 371, "minimum_lattice_thermal_conductivity_W_per_m_K": 1.1}, "measured": ["Measured on ZnO (P63mc): Debye temperature 416 K.", "Measured on ZnO (wurtzite, P63mc): Debye temperature 416 K (calorimetric, low-temperature limit).", "Measured on ZnO (wurtzite, P63mc): Poisson's ratio 0.353 (single crystal, 298 K, Hill average from single-crystal constants, ultrasonic pulse).", "Measured on ZnO (zincite, P63mc): Poisson's ratio 0.357 (polycrystal, 298 K, 99% dense, ultrasonic interferometry).", "Measured on ZnO (P63mc): Poisson's ratio 0.345 (isotropic average of measured elastic constants).", "Measured on ZnO (P63mc): Young's modulus 120 GPa (303 K).", "Measured on ZnO (P63mc): Young's modulus 123 GPa.", "Measured on ZnO (wurtzite, P63mc): bulk modulus 144 GPa (single crystal, average computed from measured stiffnesses).", "Measured on ZnO (P63mc): bulk modulus 141.4 GPa.", "Measured on ZnO (wurtzite, P63mc): bulk modulus 142.6 GPa.", "Measured on ZnO (P63mc): density 5.66 g/cm³ (300 K).", "Measured on ZnO (zincite, P63mc): density 5.61 g/cm³.", "Measured on ZnO (zincite, P63mc): density 5.68 g/cm³ (from specific gravity).", "Measured on ZnO (P63mc): longitudinal speed of sound 6350 m/s.", "Measured on ZnO (P63mc): longitudinal speed of sound 6340 m/s.", "Measured on ZnO (P63mc): shear modulus 44.2 GPa.", "Measured on ZnO (hexagonal, P63mc): shear modulus 45 GPa (polycrystal, 293 K).", "Measured on ZnO (P63mc): shear modulus 46 GPa (polycrystal, 298 K).", "Measured on ZnO (P63mc): transverse speed of sound 2.84 km/s (Voigt-Reuss-Hill average of measured elastic constants).", "Measured on ZnO (P63mc): transverse speed of sound 3 km/s."], "ground_state": {"method": "r²SCAN", "program": "dft", "energy_above_hull_meV_per_atom": 94, "magnetic_order": "none"}, "notes_on_the_results": {"notes": ["The crystal is so anisotropic that its polycrystal's shear modulus, and what follows from that, is only a rough guide.", "The remaining notes are on the crystal's structure and ground state.", "The crystal lies 94 meV per atom above another structure of this formula, a measured one (COD 2300450) in space group P6_3mc."]}, "run_times": {"this_property": ["r²SCAN relaxation in a fixed cell for the elastic constants, 2 runs (8 atoms, 192 k-points, 4 steps): 13 to 16 s each on 16 vCPUs (Intel Xeon).", "r²SCAN relaxation in a fixed cell for the elastic constants, 2 runs (8 atoms, 192 k-points, 4 steps): 14 to 19 s each on 4 vCPUs (Intel Xeon).", "Together these used 9.9 vCPU-minutes."]}}